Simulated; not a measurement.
{"formula": "SrCa3Se4", "space_group": "P4/mmm", "property": "spin–orbit splittings at the band edges", "method": {"name": "r²SCAN with spin–orbit coupling", "program": "dft", "known_error": "In our tests on 11 semiconductors with no atom heavier than tellurium, r²SCAN's split-off energies were typically 5% under the measured ones (in Carrier and Wei, arXiv:cond-mat/0403409), while its gaps are usually too narrow, and its spin splittings have had only one test against measurement (Sakano et al., arXiv:1205.3005)."}, "notes": ["The bands, and so the gap, were made self-consistent with spin–orbit coupling, with no atom moved.", "The crystal has an inversion, which with time reversal keeps every level twofold, so no band's spins are split.", "The remaining notes are on the crystal's structure and ground state.", "The gap in r²SCAN+rVV10 is typically 20 to 30% too narrow, by our tests."], "caution": "The crystal's structure or ground state is in some doubt; see the notes after the results.", "structure": {"cell": {"a": 4.247, "c": 11.979}, "sites": [["Sr", "1a", 0, 0, 0], ["Ca", "1b", 0, 0, 0.5], ["Ca", "2h", 0.5, 0.5, 0.2536], ["Se", "1c", 0.5, 0.5, 0], ["Se", "1d", 0.5, 0.5, 0.5], ["Se", "2g", 0, 0, 0.256]], "relaxed_in": "r²SCAN+rVV10", "starting_structure": "a calculated one from the Open Quantum Materials Database"}, "values": {"r²SCAN_gap_without_the_coupling_eV": 2.52, "r²SCAN_gap_with_the_coupling_eV": 2.39, "valence_top_at": "Γ", "conduction_bottom_at": "Γ", "valence_split_off_energy_eV": 0.4, "valence_spin_splitting_meV": 0, "valence_spin_splitting_coefficient_α_eV_Å": 0, "conduction_spin_splitting_meV": 0, "conduction_spin_splitting_coefficient_α_eV_Å": 0}, "ground_state": {"method": "r²SCAN+rVV10", "program": "dft", "energy_above_hull_meV_per_atom": 18, "magnetic_order": "none"}, "notes_on_the_results": {"notes": ["Without the coupling, the valence edge at Γ has three levels within 12 meV. With it, the second pair of levels there lies 9.3 meV lower than the first, and the third 406 meV lower. That fits one threefold level which the crystal field has split, with a split-off energy of 401 meV, though the levels' orbitals weren't examined.", "Without the coupling, the conduction edge isn't a threefold level that lies clear of the other bands, so it gets no split-off energy.", "The remaining notes are on the crystal's structure and ground state.", "Another structure of this formula, one from Alexandria in space group Cmmm, lies 6 meV per atom below the crystal."]}, "run_times": {"this_property": ["r²SCAN single point, 2 runs (8 atoms): 8 s (50 k-points) and 11 s (196 k-points) on 4 vCPUs (AMD EPYC).", "r²SCAN single point with band energies, 3 runs (8 atoms, 50 k-points): from 6 s (bands at 10 k-points) to 9 s (bands at 40 k-points) on 4 vCPUs (AMD EPYC), summing to 22 s.", "r²SCAN+SOC single point with band energies (8 atoms, 50 k-points, with a search for the band edges over many further k-points): 11 s on 16 vCPUs (AMD EPYC).", "Together these used 5.7 vCPU-minutes."]}}